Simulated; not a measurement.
{"formula": "K4BaNp3O12", "space_group": "Im-3m", "property": "refractive index and optical absorption", "method": {"name": "r²SCAN by independent particles, moved to HSE06's gap, without excitons, local fields, phonons or spin–orbit coupling", "program": "dft", "known_error": "We have no test on magnets, and in our tests on 54 other crystals with direct gaps over 1.2 eV, it missed the refractive index measured below the gap by 3% on average."}, "notes": ["Spin–orbit coupling, which is left out, splits a partly filled f shell, and may change the gap and this spectrum markedly.", "The onsets share the error of HSE06's gap. We have no test on such magnets, and in our tests on four magnetic dioxides of actinides HSE06 missed the measured gap by 0.3 eV on average.", "The remaining notes are on the crystal's structure and ground state.", "A partly filled 5f shell has several states in r²SCAN, and a calculation can end in one that is up to 0.1 eV per atom above the lowest, with another gap and another ranking of the magnetic orders.", "The ground state's moments on neptunium are the spins alone, without the orbital moments that spin–orbit coupling brings. The real moments on neptunium, and their order, may be quite different, or they may vanish.", "r²SCAN puts the filled 5f levels of neptunium too high and the empty ones too low, so the real gap may be much wider than r²SCAN's, as it was by 1.5 to 2 eV in our tests of three dioxides.", "With spin–orbit coupling a gap in r²SCAN is usually too narrow, so it needn't be nearer the real one than the gap without.", "r²SCAN can choose the wrong magnetic order, or give one to a crystal that really has none."], "caution": "Some of these results are doubtful; see the notes after them.", "structure": {"cell": {"a": 8.76}, "sites": [["K", "8c", 0.25, 0.25, 0.25], ["Ba", "2a", 0, 0, 0], ["Np", "6b", 0, 0.5, 0.5], ["O", "12d", 0.25, 0, 0.5], ["O", "12e", 0.2851, 0, 0]], "relaxed_in": "r²SCAN", "starting_structure": "a calculated one from the Alexandria database"}, "values": {"refractive_index_at_long_wavelengths": 1.97, "electronic_permittivity": 3.88, "refractive_index_at_589_nm": 2.03, "abbe_number": 22, "onset_of_direct_absorption_at_1_per_μm_eV": 4.12, "onset_above_band_gap_eV": 0.57, "onset_of_direct_absorption_at_10_per_μm_eV": 4.36, "direct_absorption_at_589_nm_per_μm": 0, "efficiency_of_an_ideal_solar_cell_0.5_μm_thick_by_direct_absorption_percent": 0.0}, "ground_state": {"method": "r²SCAN", "program": "dft", "energy_above_hull_meV_per_atom": 41, "magnetic_order": "antiferromagnetic"}, "notes_on_the_results": {"notes": ["Every transition is moved up by 1.86 eV, which makes the least direct gap 3.57 eV, as in HSE06. The band gap in HSE06 is 3.55 eV, and without phonons nothing is absorbed between the two.", "The transition across r²SCAN's least direct gap is forbidden or nearly so: its Kane energy 2|p|²/m is under 0.01 eV. The first transition at that point whose mean Kane energy is 1 eV or more lies 0.78 eV higher.", "Direct absorption that is under 1 per μm, but can still matter in a thick piece, begins at the least direct gap of 3.57 eV.", "Up to 11 eV, the mean ε₂, smoothed by 0.1 eV, has 5 peaks, of which the lowest in energy and the most prominent are 3.9 at 4.6 eV, 3.1 at 6.5 eV, 4.0 at 8.3 eV and 3.0 at 9.1 eV.", "The shift exceeds the gap that it corrects, so the strength of the absorption near the edge is uncertain. Where that absorption is strong, the index is uncertain too, even at long wavelengths. In a magnet one shift for all transitions is crude, and those within an ion's own shell, which colour many such crystals, are missing. With Np, spin–orbit coupling could lower the edge by anything from almost nothing to about 1.2 eV, and no value from this spectrum is corrected for that. If p, d or f levels of Np form a band edge, spin–orbit coupling mixes them, which can brighten a weak or forbidden transition, though not one that parity forbids. r²SCAN misplaces the f levels of Np, so the transitions from or to them are unreliable.", "The remaining notes are on the crystal's structure and ground state.", "The ground state's band edges weren't searched for again with spin–orbit coupling, so its gap with that may be too wide."]}, "run_times": {"this_property": ["HSE06 single point with band energies, 2 runs (40 atoms, 3×3×3 k-mesh, bands at 3 k-points, spin-polarised): 7.5 to 8.5 min each on 32 vCPUs (Intel Xeon).", "PBEsol+U single point, 2 runs (40 atoms, 4 k-points, spin-polarised): 22 to 40 s each on 4 vCPUs (Intel Xeon).", "PBEsol+U search for the lowest filling of the orbitals (40 atoms, 4 k-points, spin-polarised, light settings): 22 s on 4 vCPUs (AMD EPYC).", "r²SCAN single point with independent-particle optics, 2 runs (40 atoms, 54 k-points, spin-polarised): 33 s (1 k-point for the optics, 142 empty bands) and 26 min (217 empty bands, k·p interpolation between the k-points) on 16 vCPUs (Intel Xeon).", "Together these used 16 vCPU-hours."]}}